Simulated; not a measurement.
{"formula": "Na2LaAcSe4", "space_group": "P2/m", "property": "band gap", "method": {"name": "HSE06, without phonons or spin–orbit coupling, but for the values that name the coupling", "program": "dft", "known_error": "In our tests on 150 semiconductors to which it gave 1 to 4 eV, HSE06 missed the measured gap by 0.3 eV on average, and was up to about 1 eV too narrow in ionic ones."}, "notes": ["HSE06's band edges were sought on its k-mesh, at points where the ground state's bands lie at or near their edges, and where its own levels pointed to a narrower gap. So a place that symmetry doesn't fix is usually taken from those bands, and is only rough.", "The change that spin–orbit coupling makes to the gap is from HSE06 made self-consistent with it.", "In our tests on 16 gaps under 4 eV, HSE06 with the coupling was 0.2 eV narrower than measured on average, and it can be 1 eV narrower in an ionic crystal.", "Coordinates of k are in the reciprocal axes of the conventional cell."], "values": {"band_gap_eV": 2.9, "gap_type": "indirect", "valence_top_at": "near k = (0, 0.13, 0)", "conduction_bottom_at": "zone-boundary point k = (0.5, 0.5, −0.5)", "least_direct_gap_eV": 2.94, "least_direct_gap_at": "Γ", "band_gap_with_spin_orbit_eV": 2.81, "least_direct_gap_with_spin_orbit_eV": 2.84}, "structure": {"cell": {"a": 7.322, "b": 4.418, "c": 7.657, "beta": 110.42}, "sites": [["Na", "1a", 0, 0, 0], ["Na", "1f", 0, 0.5, 0.5], ["La", "1e", 0.5, 0.5, 0], ["Ac", "1g", 0.5, 0, 0.5], ["Se", "2m", 0.2565, 0, 0.7586], ["Se", "2n", 0.2524, 0.5, 0.2438]], "relaxed_in": "r²SCAN+rVV10", "starting_structure": "a calculated one from the Alexandria database"}, "ground_state": {"method": "r²SCAN+rVV10", "program": "dft", "energy_above_hull_meV_per_atom": 3, "band_gap_eV": 2.51, "band_gap_with_spin_orbit_eV": 2.44, "magnetic_order": "none"}, "run_times": {"this_property": ["HSE06 single point with band energies, 2 runs (8 atoms): 30 s (16 k-points, bands at 1 k-point) and 48 s (50 k-points, bands at 8 k-points) on 16 vCPUs (Intel Xeon).", "HSE06+SOC single point with band energies (8 atoms, 16 k-points, bands at 1 k-point): 7.8 min on 32 vCPUs (Intel Xeon).", "Together these used 4.5 vCPU-hours."]}}